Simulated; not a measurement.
{"formula": "AuSiTe", "space_group": "Pnma", "property": "optical response and colour of a metal", "method": {"name": "r²SCAN+rVV10", "program": "dft", "known_error": "In our tests on 21 metals, its reflectance near 633 nm missed the measured one by 4 percentage points in the median, but by 19 to 28 in copper, TiN and AuAl₂, and in an earlier test by 38 in VN."}, "notes": ["The spectrum is that of independent particles, without local fields or spin–orbit coupling. The free electrons' damping isn't calculated, but taken as 0.1 eV. The transitions between bands are smeared by 0.1 eV, and their lifetimes, which would smooth peaks and dips, are left out.", "A reflectance is a flat surface's at normal incidence, and the colour is that of its mirror reflection in daylight. They and ε are means over polarisations. The film is free-standing and has that mean ε, and the sunlight is AM1.5G. The sphere is far smaller than the wavelength, and a value for a range is a mean over photon energy. The dip is the lowest clear local minimum from 390 to 750 nm, and its place is only rough.", "r²SCAN+rVV10 puts the filled d bands of Au too high, so any transitions from them begin too low, in a true metal by some tenths of an eV.", "The lowest plasmon is taken as the first energy at which ε₁ rises through zero with an ε₂ under 2, or under 5 if that zero is sharp. The strongest peak of energy loss can lie far higher. Over 8 eV ε₁ often grazes zero, so the plasmon can be many eV wide, and another zero could have counted. Its energy hasn't been tested against measurement."], "values": {"unscreened_plasma_energy_of_free_electrons_eV": 3.74, "least_unscreened_plasma_energy_over_polarisations_eV": 1.35, "polarisation_of_plasmon_and_onset": "along b", "lowest_plasmon_eV": 16.12, "interband_onset_eV": 0.54, "reflectance_percent": {"450 nm": 36, "550 nm": 36, "633 nm": 42, "650 nm": 43}, "permittivity_at_633_nm": {"ε1": 4.1, "ε2": 11}, "dip_in_reflectance": {"wavelength_nm": 420, "reflectance_percent": 35}, "interband_ε2": {"0.5 eV": 2.6, "0.75 eV": 4.9, "1 eV": 10, "1.25 eV": 10, "1.5 eV": 11, "2 eV": 10, "3 eV": 10, "5 eV": 9.7}, "colour_CIELAB": {"L*": 68, "a*": 4, "b*": 2, "C*": 5}, "sunlight_absorbed_by_an_opaque_piece_percent": 52, "daylight_through_a_10_nm_film_percent": 43, "width_of_hyperbolic_range_eV": 1.31, "absorption_of_a_small_sphere_in_water_um2_per_um3": {"400 to 700 nm": 19, "700 to 1350 nm": 6.9}, "mean_interband_ε2_from_800_to_2500_nm": 8.0}, "structure": {"cell": {"a": 6.353, "b": 4.106, "c": 11.929}, "sites": [["Au", "4c", 0.0594, 0.25, 0.0684], ["Si", "4c", 0.3338, 0.25, 0.655], ["Te", "4c", 0.4348, 0.25, 0.8593]], "relaxed_in": "r²SCAN+rVV10", "starting_structure": "a calculated one from the Open Quantum Materials Database"}, "ground_state": {"method": "r²SCAN+rVV10", "program": "dft", "energy_above_hull_meV_per_atom": 73, "magnetic_order": "none"}, "notes_on_the_results": {"notes": ["The free electrons' plasma energy is 3.74 eV (1.4 along a, 6.1 along b and 1.8 along c). The plasmon is given for light polarised along b, where the crystal conducts best. That polarisation's ε₁ first rises through zero at 2.33 eV, but with an ε₂ of 4.5 that is too damped to count as a plasmon. With such a loss a zero counts only if its width is under a fifth of its energy, and this one's width is 1.65 eV. The lowest zero that is sharp, or has little loss, is the plasmon at 16.12 eV.", "Up to 8 eV, the mean ε₂ of the transitions between bands has local peaks of 13 at 1.7 eV and 11 at 3.3 eV. For light polarised along b, the ε₂ of the transitions between bands first reaches 1 at 0.54 eV. A clear window, in which it stays under 1 just above the plasmon, is looked for only where the plasmon lies under 5 eV.", "At 633 nm, by axis, ε is 8.8 + 11i along a, −2.2 + 5.3i along b and 5.6 + 16i along c. Depending on the polarisation, it reflects 38% along a, 43% along b and 45% along c, a contrast of 8 points by the unrounded values.", "The absorption of a small sphere of it in water has no strong, clear peak between 0.5 and 5 eV, but rises to 41 μm² per μm³ by 5 eV. The sphere's plasmon needs ε₁ near −3.5 and a small ε₂.", "From 0.33 eV to 1.64 eV the crystal is hyperbolic: ε₁ is negative for one polarisation and positive for another, and in both larger in size than ε₂. The loss matters least at 0.64 eV, where ε is 17 + 4.6i along a, −77 + 15i along b and 19 + 5.6i along c. Its lower end is set by the positive ε₁, and just beyond it ε is 4.9 + 6.1i along a. Its upper end is set by the positive ε₁, and just beyond it ε is 14 + 14i along a."]}, "run_times": {"this_property": ["r²SCAN+rVV10 single point with independent-particle optics (12 atoms, 210 k-points, 105-point k-mesh for the optics, 166 bands, k·p interpolation between the k-points): 56 s on 16 vCPUs (AMD EPYC)."]}}